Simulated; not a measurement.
{"formula": "Mg2Hf3Ag2", "space_group": "Cmmm", "property": "relaxed structure and formation energy", "method": {"name": "r²SCAN", "program": "dft", "known_error": "On alloys and other crystals with few anions or none in our tests, it missed measured formation enthalpies by 0.05 eV per atom and volumes by 1.5% on average. Its competing phases and elements may have used any of our builds. Put on one zero, their energies agreed within 0.13 meV per atom in nine of ten, but about one magnetic run in fifty ended in another state."}, "notes": ["A learned potential took the relaxation's first steps, and DFT finished it. No distortion of lower symmetry was looked for, except any that an order of spins or orbitals brings, so the crystal may be unstable against one.", "The values with spin–orbit coupling rest on a further run, with no atom moved. All the others leave it out.", "The hull is built from a list of measured and predicted phases of these elements, in the same method. Most of those were relaxed by a learned potential and then loosely by DFT, which in a few left the potential's cell as it was.", "In our tests the cohesive energies of 22 transition metals missed by 0.4 eV per atom on average, and a compound carries its elements' errors in proportion.", "The states at the Fermi level are averaged over about 0.1 eV.", "A label such as Hf1 counts that element's sites, in the structure's order.", "The formation energy is relative to hcp Mg, hcp Hf and fcc Ag.", "Our list of phases has no other structure of this formula, so none was compared."], "structure": {"cell": {"a": 3.253, "b": 27.925, "c": 3.213}, "sites": [["Mg", "4i", 0, 0.2023, 0], ["Hf", "2c", 0.5, 0, 0.5], ["Hf", "4i", 0, 0.0749, 0], ["Ag", "4j", 0, 0.3578, 0.5]], "relaxed_in": "r²SCAN", "before_relaxation": {"source": "a calculated one from the Alexandria database", "space_group": "Cmmm", "cell": {"a": 3.183, "b": 29.299, "c": 3.169}, "sites": [["Mg", "4i", 0, 0.2034, 0], ["Hf", "2c", 0.5, 0, 0.5], ["Hf", "4i", 0, 0.0729, 0], ["Ag", "4j", 0, 0.3575, 0.5]]}}, "values": {"formation_energy_eV_per_atom": -0.03, "energy_above_hull_meV_per_atom": 91, "cohesive_energy_eV_per_atom": 4.07, "band_gap_eV": 0.0, "states_at_fermi_level_per_eV_per_atom": 0.7, "unenhanced_sommerfeld_coefficient_mJ_per_K2_per_mol_of_atoms": 1.65, "density_g_per_cm3": 9.1, "volume_Å3_per_atom": 20.85, "magnetic_order": "none", "formation_energy_with_spin_orbit_eV_per_atom": -0.03, "band_gap_with_spin_orbit_eV": 0.0, "states_at_fermi_level_with_spin_orbit_per_eV_per_atom": 0.71, "dimensions_of_bonding": 3, "is_polar": false, "nearest_neighbours_Å": {"Mg–Ag": 2.84, "Hf–Ag": 2.96, "Hf–Hf": 3.1}, "neighbours": {"Mg": "4 Ag at 2.84 Å and 6 Mg (2 at 3.12, 2 at 3.21 and 2 at 3.25 Å)", "Hf1": "12 Hf (8 at 3.10, 2 at 3.21 and 2 at 3.25 Å) [cuboctahedron]", "Hf2": "4 Ag at 2.96 Å and 8 Hf (4 at 3.10, 2 at 3.21 and 2 at 3.25 Å)", "Ag": "4 Mg at 2.84 Å, 4 Hf at 2.96 Å and 4 Ag (2 at 3.21 and 2 at 3.25 Å) [distorted cuboctahedron]"}, "shortest_distances_of_other_pairs_Å": {"Mg–Hf": 3.56}, "lowest_mixture_of_other_formulas": [{"formula": "MgAg", "space_group": "Pm-3m", "share_of_atoms": 0.571, "formation_energy_eV_per_atom": -0.211, "structure_is_from": "the Materials Project"}, {"formula": "Hf", "share_of_atoms": 0.429}], "energy_above_that_mixture_meV_per_atom": 91}, "notes_on_the_results": {"notes": ["No lower state came from starting with parallel or opposed spins."]}, "run_times": {"relaxation_and_ground_state": ["The learned potential PET-MAD, first guess at the structure, which DFT may not use (7 atoms): 14 s on 4 vCPUs (AMD EPYC).", "r²SCAN single point, 11 runs: from 9 s (7 atoms, 320 k-points, light settings) to 33 s (14 atoms, 112 k-points, spin-polarised, light settings) on 4 vCPUs (AMD EPYC), summing to 3.1 min.", "r²SCAN single point, 3 runs (14 atoms, spin-polarised, light settings): from 20 s (154 k-points) to 27 s (162 k-points) on 16 vCPUs (AMD EPYC), summing to 67 s.", "r²SCAN relaxation, 2 runs (7 atoms): 13 s (252 k-points, 6 steps) and 13 s (675 k-points, 4 steps) on 16 vCPUs (AMD EPYC).", "r²SCAN single point with band energies (7 atoms, 288 k-points, bands at 286 k-points): 12 s on 16 vCPUs (AMD EPYC).", "r²SCAN single point with density of states (7 atoms, 180 k-points, 1,440-point k-mesh for the density of states): 11 s on 16 vCPUs (AMD EPYC).", "r²SCAN+SOC single point with density of states (7 atoms, 180 k-points, 1,440-point k-mesh for the density of states): 35 s on 16 vCPUs (AMD EPYC).", "Together these used 54 vCPU-minutes."]}}